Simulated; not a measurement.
{"formula": "SrCaHgPb", "space_group": "F-43m", "property": "refractive index and optical absorption", "method": {"name": "r²SCAN by independent particles, moved to HSE06's gap, without excitons, local fields, phonons or spin–orbit coupling", "program": "dft", "known_error": "In our test on PbTe, whose gap spin–orbit coupling nearly closes, this method falsely made it a solar cell of 28% efficiency."}, "notes": ["Coordinates of k are in the reciprocal axes of the conventional cell.", "The remaining notes are on the crystal's structure and ground state.", "Without spin–orbit coupling, the gap in r²SCAN of a compound of Pb, Bi or Po can be far wider than the real one, as it is in PbTe and Bi₂Te₃.", "With spin–orbit coupling a gap in r²SCAN is usually too narrow, so it needn't be nearer the real one than the gap without."], "caution": "Some of these results are doubtful; see the notes after them.", "values": {"refractive_index_at_long_wavelengths": 8.58, "electronic_permittivity": 73.6, "refractive_index_at_589_nm": 1.42, "abbe_number": null, "onset_of_direct_absorption_at_1_per_μm_eV": 0.37, "onset_above_band_gap_eV": 0.04, "onset_of_direct_absorption_at_10_per_μm_eV": 0.48, "direct_absorption_at_589_nm_per_μm": 72, "efficiency_of_an_ideal_solar_cell_0.5_μm_thick_by_direct_absorption_percent": 6.2}, "structure": {"cell": {"a": 7.907}, "sites": [["Sr", "4a", 0, 0, 0], ["Ca", "4b", 0.5, 0.5, 0.5], ["Hg", "4c", 0.25, 0.25, 0.25], ["Pb", "4d", 0.75, 0.75, 0.75]], "relaxed_in": "r²SCAN", "starting_structure": "a calculated one from the Alexandria database"}, "ground_state": {"method": "r²SCAN", "program": "dft", "energy_above_hull_meV_per_atom": 8, "magnetic_order": "none"}, "notes_on_the_results": {"notes": ["Spin–orbit coupling takes much of HSE06's gap, so this spectrum, which lacks it, may be far from the real one.", "Every transition is moved down by 0.02 eV, which makes the least direct gap 0.36 eV, as in HSE06. The band gap in HSE06 is 0.33 eV, and without phonons nothing is absorbed between the two.", "The transition across r²SCAN's least direct gap, at a point near k = (0.5, 0.49, 0.48), is allowed: its Kane energy 2|p|²/m is 1.02 eV, as a mean over polarisations. Another strong transition lies only 0.10 eV higher, and isn't counted.", "Up to 7 eV, the mean ε₂, smoothed by 0.1 eV, has peaks of 119 at 0.6 eV, 73 at 1.1 eV and 5.2 at 5.1 eV.", "Light of 589 nm lies above the direct gap, so the index there is the real part of a complex one, which we haven't tested and which can change fast with the wavelength. The index doesn't rise from 656 nm to 486, where it is 1.66 and 1.61, so it has no Abbe number.", "Sunlight (AM1.5G) offers 68.4 mA/cm² above the band gap of 0.33 eV, of which a film 500 nm thick on a mirror, with no reflection at its front, absorbs 67.3. With only the radiative loss of a perfect absorber with that gap, a film's efficiency would be 6.2%.", "Spin–orbit coupling, which is left out, leaves little or no band gap, and may move the onsets too. A solar cell's efficiency could be far from this one.", "The onsets share the error of HSE06's gap. In our tests on 27 semiconductors to which it gave under 1 eV, HSE06 missed the measured gap by 0.2 eV on average."]}, "run_times": {"this_property": ["HSE06 single point with band energies, 5 runs (4 atoms, 5×5×5 k-mesh): from 17 s (bands at 6 k-points) to 22 s (bands at 15 k-points) on 16 vCPUs (Intel Xeon), summing to 95 s.", "r²SCAN single point with independent-particle optics (4 atoms, 7×7×7 k-mesh, 60 bands, k·p interpolation between the k-points): 34 s on 4 vCPUs (Intel Xeon).", "r²SCAN single point with independent-particle optics (4 atoms, 7×7×7 k-mesh, 1 k-point for the optics, 17 empty bands): 15 s on 4 vCPUs (Intel Xeon).", "Together these used 29 vCPU-minutes."]}}